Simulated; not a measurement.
{"formula": "YSi2", "space_group": "I4_1/amd", "property": "dilute substitutional solute", "of": {"solute": "Ta"}, "method": {"name": "r²SCAN supercell, relaxed in a fixed cell and corrected for its strain", "program": "dft", "known_error": "In pure non-magnetic metals, plain r²SCAN missed 22 measured heats of solution by 0.13 eV on average and up to 0.5, 32 changes of volume by 0.6 Å³ and up to 3.8, with transition metals' the worst, and 18 bindings with a vacancy by 0.07 eV and up to 0.2, and all three heats at saturation were 0.3 to 0.7 eV too high; no compound was checked."}, "notes": ["One atom of Ta took the place of one of Si or Y in a supercell of 54 atoms that repeats every 11.1 Å, and the atoms were relaxed in the fixed cell. Each of two unlike sites was calculated.", "No site between the atoms was calculated. Each relaxation kept its starting symmetry, so a lower form with less would have been missed. Zero-point motion and the entropy of vibrations are left out.", "Only the kinds of vacancy beside the solute were calculated, and the host's commonest may be another."], "caution": "The crystal's structure or ground state is in some doubt; see the notes after the results.", "structure": {"origin_choice": 2, "cell": {"a": 4.01, "c": 14.324}, "sites": [["Y", "4a", 0, 0.75, 0.125], ["Si", "8e", 0, 0.25, 0.2922]], "relaxed_in": "r²SCAN", "starting_structure": "a calculated one from the Materials Project"}, "values": {"replaces": "Si", "heat_of_solution_from_its_element_eV": 1.44, "chemical_potential_of_the_replaced_atom_for_that_heat_from_its_element_eV": 0.0, "heat_of_solution_at_saturation_eV": 2.82, "change_of_volume_Å3_per_solute_atom": 9.9, "strongest_binding_with_a_neighbouring_vacancy_eV": 0.9, "that_vacancy_is_of": "Si"}, "ground_state": {"method": "r²SCAN", "program": "dft", "energy_above_hull_meV_per_atom": 78, "magnetic_order": "none"}, "notes_on_the_results": {"notes": ["Its heat of solution on Si is 1.44 eV, counted from bcc Ta (space group Im-3m). That is for the growth of the host that favours the solute most, with a chemical potential, counted from the element at 0 K, of 0.00 eV for Si, in equilibrium with solid Y₃Si₅ from our own calculations. It would be 1.71 eV on Y, in the growth that favours each. At saturation the heat on Si is 2.82 eV, with chemical potentials, counted from the elements at 0 K, of −1.38 eV for Ta and 0.00 eV for Si, in equilibrium with solid Y₃Si₅ from our own calculations and solid TaSi₂ from the Materials Project. That heat depends on how stable solid Y₃Si₅ really is, for which only a predicted structure was used. The higher that is, the less dissolves. The host lies 78 meV per atom above its competing phases, which set the chemical potentials. Its own atoms' are on average that much higher, and one element's may be several times that, which would shift the heats.", "Relaxing moves the nearest atoms: 3 Si by 0.06 Å outwards on average. By the cell's stress and the host's bulk modulus, each atom of Ta would swell the crystal by 9.9 Å³, or 52% of a mean atom's volume. For the fixed cell's strain, 0.02 eV has been taken off its energy there. The Ta has next to no moment.", "Its binding energy with a vacancy of Si at 2.37 Å is 0.90 eV, so they attract. There the Ta, which is on Si, moves 1.19 Å towards the empty site, which is 50% of the way. With other neighbours it is 0.31 eV for Si at 2.34 Å. Each is counted from the solute and the vacancy in cells of their own, with every cell corrected for its strain.", "The remaining notes are on the crystal's structure and ground state.", "Learned potentials relaxed some other structures of this formula and put them higher, and DFT didn't calculate them, so one may still be lower."]}, "run_times": {"this_property": ["Choice of a supercell: 2 s on 16 vCPUs (Intel Xeon).", "r²SCAN single point, 3 runs (6 atoms, 1,152 k-points): 6 to 14 s each on 4 vCPUs, summing to 32 s.", "r²SCAN single point, 9 runs: from 27 s (54 atoms, 16 k-points, spin-polarised) to 2.0 min (53 atoms, 128 k-points) on 16 vCPUs (AMD EPYC), summing to 10 min.", "r²SCAN relaxation in a fixed cell, 10 runs (16 k-points): from 24 s (54 atoms, 6 steps) to 64 s (53 atoms, 11 steps) on 16 vCPUs (AMD EPYC), summing to 6.2 min.", "Together these used 4.5 vCPU-hours.", "Its runs, timed or not, include those on the perfect crystal, but not any shared ones behind its elements' energies and its competing phases."]}}